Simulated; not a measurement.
{"formula": "Mg3Ni2CuIn3", "space_group": "P-62m", "property": "optical response and colour of a metal", "method": {"name": "r²SCAN", "program": "dft", "known_error": "In our tests on 21 metals, its reflectance near 633 nm missed the measured one by 4 percentage points in the median, but by 19 to 28 in copper, TiN and AuAl₂, and in an earlier test by 38 in VN."}, "notes": ["The spectrum is that of independent particles, without local fields or spin–orbit coupling. The free electrons' damping isn't calculated, but taken as 0.1 eV. The transitions between bands are smeared by 0.1 eV, and their lifetimes, which would smooth peaks and dips, are left out.", "A reflectance is a flat surface's at normal incidence, and the colour is that of its mirror reflection in daylight. They and ε are means over polarisations. The film is free-standing and has that mean ε, and the sunlight is AM1.5G. The sphere is far smaller than the wavelength, and a value for a range is a mean over photon energy. The dip is the lowest clear local minimum from 390 to 750 nm, and its place is only rough.", "The lowest plasmon is taken as the first energy at which ε₁ rises through zero with an ε₂ under 2, or under 5 if that zero is sharp. The strongest peak of energy loss can lie far higher. Over 8 eV ε₁ often grazes zero, so the plasmon can be many eV wide, and another zero could have counted. Its energy hasn't been tested against measurement."], "structure": {"cell": {"a": 7.439, "c": 3.183}, "sites": [["Mg", "3f", 0.2772, 0, 0], ["Ni", "2c", "1/3", "2/3", 0], ["Cu", "1b", 0, 0, 0.5], ["In", "3g", 0.6154, 0, 0.5]], "relaxed_in": "r²SCAN", "starting_structure": "a calculated one from the Alexandria database"}, "values": {"unscreened_plasma_energy_of_free_electrons_eV": 4.87, "least_unscreened_plasma_energy_over_polarisations_eV": 4.65, "polarisation_of_plasmon_and_onset": "none, as they are those of the mean ε", "lowest_plasmon_eV": 12.17, "interband_onset_eV": null, "reflectance_percent": {"450 nm": 63, "550 nm": 59, "633 nm": 57, "650 nm": 56}, "permittivity_at_633_nm": {"ε1": -0.04, "ε2": 23}, "dip_in_reflectance": {"wavelength_nm": 690, "reflectance_percent": 55}, "interband_ε2": {"0.5 eV": 84, "0.75 eV": 57, "1 eV": 49, "1.25 eV": 44, "1.5 eV": 23, "2 eV": 23, "3 eV": 18, "5 eV": 4.9}, "plasmonic_quality_−ε1/ε2_at_633_nm": 0.0, "colour_CIELAB": {"L*": 81, "a*": 0, "b*": -3, "C*": 3}, "sunlight_absorbed_by_an_opaque_piece_percent": 34, "daylight_through_a_10_nm_film_percent": 17, "width_of_hyperbolic_range_eV": 0.0, "absorption_of_a_small_sphere_in_water_um2_per_um3": {"400 to 700 nm": 11, "700 to 1350 nm": 4.7}, "mean_interband_ε2_from_800_to_2500_nm": 51}, "ground_state": {"method": "r²SCAN", "program": "dft", "energy_above_hull_meV_per_atom": 85, "magnetic_order": "none"}, "notes_on_the_results": {"notes": ["The free electrons' plasma energy is 4.87 eV (5.0 across c and 4.7 along c). The mean ε₁ first rises through zero at 1.97 eV, but with an ε₂ of 23 that is too damped to count as a plasmon. The lowest zero that is sharp, or has little loss, is the plasmon at 12.17 eV.", "Up to 8 eV, the mean ε₂ of the transitions between bands has local peaks of 85 at 0.5 eV and 25 at 2.2 eV. It is already over 1 at 0.3 eV, the lowest energy that is looked at, so no onset is given. A clear window, in which it stays under 1 just above the plasmon, is looked for only where the plasmon lies under 5 eV.", "At 633 nm, by axis, ε is 5.1 + 22i across c and −10 + 23i along c. Depending on the polarisation, it reflects 52% across c and 66% along c, a contrast of 13 points by the unrounded values.", "The absorption of a small sphere of it in water has no strong, clear peak between 0.5 and 5 eV, but rises to 87 μm² per μm³ by 5 eV. The sphere's plasmon needs ε₁ near −3.5 and a small ε₂.", "From 1.74 eV to 2.24 eV, ε₁ is negative for one polarisation and positive for another, and that is the widest of several such stretches. But to count as hyperbolic it has to be larger in size than ε₂ in both, and no such range is 0.05 eV wide. Within that stretch it comes nearest at 1.92 eV, where ε is 5.0 + 21i across c and −11 + 24i along c."]}, "run_times": {"this_property": ["r²SCAN single point with independent-particle optics (9 atoms, 504 k-points, 119 bands, k·p interpolation between the k-points): 3.7 min on 4 vCPUs (Intel Xeon)."]}}